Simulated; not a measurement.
{"formula": "CsYGeI6", "space_group": "P312", "property": "Bader charges", "method": {"name": "r²SCAN+rVV10, with Bader's analysis of the density", "program": "our DFT code", "known_error": "In our tests on over 100 crystals, our DFT code's and VASP's mean charges of an element differed by 0.01 e in the median, and by about 0.3 e at most, in perchlorates, where our DFT code's match a calculation with all the electrons."}, "notes": ["A Bader charge is not an oxidation state: in a salt it's usually smaller, and in an alloy it also counts how the atoms share the space.", "Our own script averages the atoms' charges, and gives any maximum of the density on a bond between two like atoms of a non-metal or metalloid to those atoms.", "The values leave out spin–orbit coupling.", "The remaining notes are on the crystal's structure and ground state.", "The gap of a halide in r²SCAN+rVV10 is typically 25 to 35% too narrow, by our tests.", "With spin–orbit coupling a gap in r²SCAN+rVV10 is usually too narrow, so it needn't be nearer the real one than the gap without."], "values": {"mean_charges_e": {"Cs": 0.84, "Y": 1.98, "Ge": 0.8, "I": -0.6}, "mean_basin_volumes_Å3": {"Cs": 40.9, "Y": 15.9, "Ge": 19.2, "I": 52.8}}, "structure": {"cell": {"a": 7.715, "c": 8.451}, "sites": [["Cs", "1a", 0, 0, 0], ["Y", "1d", "1/3", "2/3", 0.5], ["Ge", "1f", "2/3", "1/3", 0.5], ["I", "6l", 0.368, 0.003, 0.7059]], "relaxed_in": "r²SCAN+rVV10", "starting_structure": "a calculated one from the Alexandria database"}, "ground_state": {"method": "r²SCAN+rVV10", "program": "our DFT code", "energy_above_hull_meV_per_atom": 48, "magnetic_order": "none"}, "notes_on_the_results": {"notes": ["The basins leave out 10% of the cell, where the density is under 0.001 electrons per bohr³."]}, "run_times": {"this_property": ["Our DFT code, r²SCAN+rVV10 single point with Bader charges (9 atoms, 5×5×5 k-mesh): 56 s on 4 vCPUs (Intel Xeon)."]}}